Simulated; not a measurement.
{"material": "amorphous Al₀.₅Sm₀.₅O₁.₀₉N₀.₂₇ on Si", "family": "amorphous insulators on silicon, germanium and other cubic channels", "design": {"channel": "Si", "host": "Sm", "guest": "Al", "share": 0.5, "nitrogen": 0.2}, "what": "one periodic stack of amorphous Al₀.₅Sm₀.₅O₁.₀₉N₀.₂₇ and Si(001), with two interfaces", "formula": "Al26Sm26N18O67Si88", "method": "A stack is periodic, with two abrupt interfaces on Si(001), and has no native oxide, interlayer, hydrogen or fixed charge. The insulator has just enough extra anions to take the electrons of the faces' cut bonds. The insulator was melted and quenched between the faces by the learned potential PET-MAD, with every mass set to 25 u, under restraints that keep the channel whole, its back bonds free of anions, the anions apart and the film unpolarised. Then r²SCAN relaxed it for up to about eight steps at one k-point, with the channel's inner planes held, and lined up the two sides by the potentials at their atoms. The insulator's edges are medians over 6 cells of the glass alone, which PET-MAD quenched and r²SCAN relaxed. They are from PBE0 with 1/ε∞ of exact exchange, in one snapshot of PET-MAD's zero-point and 300 K vibrations. The channel's edges are HSE06's at r²SCAN's lattice, with the valence edge raised as spin–orbit coupling raises r²SCAN's. The code is our DFT code, but for the channel's lattice and spin–orbit shift and the glass's ε∞, which are VASP's.", "check_against_measurements": {"summary": "This method failed its check, against internal photoemission from one group on 12 channels and photoemission from seven groups on silicon. Between channels, a change in the insulator's conduction edge over the channel's valence edge was 0.68 eV off (root mean square), where 0.5 was allowed and predicting no change gives 0.70. A change of insulator was 0.69 eV off for electrons, against 0.64, and 0.87 for holes, against 0.92. Without silica, both were about twice as far off as predicting no change. Against internal photoemission, the conduction edges of insulators other than silica lay 0.5 eV too low on silicon, on average, and 0.5 eV too high on germanium. Barriers for holes were 0.7 eV too high on average, and Al₂O₃'s and HfO₂'s on silicon 0.9 to 2.3 eV too high. Nine of the alloy channels weren't compared, SiGe among them. The channel's gap, which the barrier for electrons subtracts, is unchecked, as are the density, the permittivity and the bonds.", "properties": {}}, "known_limit": "Where our DFT code holds a lanthanide's 4f shell in the core, it uses pslibrary's PAW files with an added f projector. That projector was set by agreement with VASP, so a repeat in VASP isn't wholly independent.", "caveats": ["The potential feels no long-range field, and it sets where the ions near the interface end up, and so the interface's dipole. Melting eight pairs again in r²SCAN moved their mean barriers by up to 0.7 eV, and the standard errors leave that out.", "A stack has a gap if r²SCAN gives it over 0.3 eV at its one k-point. The others are averaged in, and the mean is unsound if they are the majority.", "The learned potential treated Sm as Y. DFT has Sm with its 4f shell in the core, so the edges leave out any 4f levels.", "By our own rule, a cell is partly crystallised if its cations' strongest Bragg peak is over half a perfect crystal's. Glassy ones have 0.15 to 0.4 of it, and some lie between.", "The hybrid's gaps of these glasses can miss those of real films by about 2 eV either way. Silica's is 9.9 eV against a measured 8.9 (Afanas'ev and Stesmans, 2000)."], "against_photoemission": "This very pair wasn't compared. In the check's Al₂O₃ on Si, the insulator's conduction edge over the channel's valence edge is 1.37 eV below the median of 4 series of measurements (whose values span 0.6 eV), and the barrier for holes is 1.87 eV above the median of 6 series of measurements (whose values span 1.0 eV). In the check's Al₂Hf₂O₇ on Si, the insulator's conduction edge over the channel's valence edge is 0.76 eV below one group's measured value, and the barrier for holes is 1.77 eV above one group's measured value. In the check's AlLaO₃ on Si, the insulator's conduction edge over the channel's valence edge is within 0.1 eV of one group's measured value, and the barrier for holes is 0.36 eV above what follows from that group's gap of the insulator. Nitrogen moves the valence edge, and this design may miss by another amount.", "this_stack": {"electron_barrier_ev": 2.475, "hole_barrier_ev": 1.076, "r2scan_gap_at_one_k_point_ev": 0.03}, "mean_of_all_stacks": {"electron_barrier_ev": 1.303, "hole_barrier_ev": 2.246, "percent_with_a_gap": 70.0}, "partly_crystallised": false, "strongest_bragg_peak_of_the_cations": 0.151, "mean_atom_of_the_channel_faces": {"bonds_to_insulator_anions": 1.812, "bonds_to_insulator_cations": 0.062, "bonds_along_the_face": 0.125, "share_with_under_four_bonds": 0.062}, "largest_force_left_ev_angstrom": 0.223, "quench_ps": 13.8, "structure_from_learned_potential": {"lattice_angstrom": [[10.88, 0.0, 0.0], [0.0, 10.88, 0.0], [0.0, 0.0, 31.57]], "sites_fractional": [["Si", 0.9646, 0.9795, 0.4346], ["Si", 0.2588, 0.2714, 0.4335], ["Si", 0.0105, 0.5043, 0.4306], ["Si", 0.2086, 0.7121, 0.4191], ["Si", 0.5073, 0.0012, 0.434], ["Si", 0.7181, 0.2048, 0.4404], ["Si", 0.4669, 0.4792, 0.4411], ["Si", 0.7697, 0.7609, 0.4251], ["Si", 0.1242, 0.3723, 0.3865], ["Si", 0.3724, 0.1245, 0.3923], ["Si", 0.1157, 0.8823, 0.3896], ["Si", 0.3791, 0.6189, 0.3893], ["Si", 0.621, 0.3703, 0.3977], ["Si", 0.8646, 0.1225, 0.3905], ["Si", 0.6218, 0.874, 0.3873], ["Si", 0.8783, 0.6178, 0.3855], ["Si", 0.9955, 0.2462, 0.346], ["Si", 0.2501, 0.0019, 0.3468], ["Si", 0.9995, 0.7494, 0.3441], ["Si", 0.2485, 0.4985, 0.3444], ["Si", 0.4991, 0.2496, 0.3482], ["Si", 0.7473, 0.9987, 0.3444], ["Si", 0.4988, 0.7482, 0.3451], ["Si", 0.7437, 0.4928, 0.3473], ["Si", 0.125, 0.125, 0.3015], ["Si", 0.375, 0.375, 0.3015], ["Si", 0.125, 0.625, 0.3015], ["Si", 0.375, 0.875, 0.3015], ["Si", 0.625, 0.125, 0.3015], ["Si", 0.875, 0.375, 0.3015], ["Si", 0.625, 0.625, 0.3015], ["Si", 0.875, 0.875, 0.3015], ["Si", 0.0, 0.0, 0.2585], ["Si", 0.25, 0.25, 0.2585], ["Si", 0.0, 0.5, 0.2585], ["Si", 0.25, 0.75, 0.2585], ["Si", 0.5, 0.0, 0.2585], ["Si", 0.75, 0.25, 0.2585], ["Si", 0.5, 0.5, 0.2585], ["Si", 0.75, 0.75, 0.2585], ["Si", 0.125, 0.375, 0.2154], ["Si", 0.375, 0.125, 0.2154], ["Si", 0.125, 0.875, 0.2154], ["Si", 0.375, 0.625, 0.2154], ["Si", 0.625, 0.375, 0.2154], ["Si", 0.875, 0.125, 0.2154], ["Si", 0.625, 0.875, 0.2154], ["Si", 0.875, 0.625, 0.2154], ["Si", 0.0, 0.25, 0.1723], ["Si", 0.25, 0.0, 0.1723], ["Si", 0.0, 0.75, 0.1723], ["Si", 0.25, 0.5, 0.1723], ["Si", 0.5, 0.25, 0.1723], ["Si", 0.75, 0.0, 0.1723], ["Si", 0.5, 0.75, 0.1723], ["Si", 0.75, 0.5, 0.1723], ["Si", 0.125, 0.125, 0.1292], ["Si", 0.375, 0.375, 0.1292], ["Si", 0.125, 0.625, 0.1292], ["Si", 0.375, 0.875, 0.1292], ["Si", 0.625, 0.125, 0.1292], ["Si", 0.875, 0.375, 0.1292], ["Si", 0.625, 0.625, 0.1292], ["Si", 0.875, 0.875, 0.1292], ["Si", 0.0018, 0.9984, 0.089], ["Si", 0.2464, 0.2574, 0.0861], ["Si", 0.9993, 0.5001, 0.0838], ["Si", 0.2522, 0.7496, 0.0853], ["Si", 0.4971, 0.0035, 0.0841], ["Si", 0.7487, 0.2534, 0.0838], ["Si", 0.5048, 0.4922, 0.0853], ["Si", 0.7463, 0.7546, 0.0866], ["Si", 0.129, 0.3798, 0.039], ["Si", 0.3705, 0.1365, 0.0432], ["Si", 0.1267, 0.8819, 0.045], ["Si", 0.3823, 0.6209, 0.0443], ["Si", 0.622, 0.3717, 0.0355], ["Si", 0.8853, 0.1254, 0.0465], ["Si", 0.6237, 0.8774, 0.0409], ["Si", 0.8697, 0.6305, 0.0432], ["Si", 0.0242, 0.2254, 0.9993], ["Si", 0.2307, 0.0263, 0.0011], ["Si", 0.9831, 0.7763, 0.0028], ["Si", 0.2792, 0.4894, 0.996], ["Si", 0.4651, 0.2586, 0.9884], ["Si", 0.7785, 0.9876, 0.0029], ["Si", 0.5336, 0.7123, 0.0012], ["Si", 0.7087, 0.5515, 0.9998], ["Sm", 0.0866, 0.5782, 0.5151], ["Sm", 0.9992, 0.6321, 0.708], ["Al", 0.9754, 0.6903, 0.8116], ["O", 0.9292, 0.783, 0.7672], ["Sm", 0.1003, 0.932, 0.6391], ["O", 0.7658, 0.2107, 0.6311], ["O", 0.6669, 0.7483, 0.712], ["O", 0.865, 0.8677, 0.4436], ["O", 0.8722, 0.3613, 0.5588], ["Sm", 0.9846, 0.9786, 0.7363], ["N", 0.1747, 0.3335, 0.8054], ["O", 0.7132, 0.1218, 0.8841], ["Sm", 0.7621, 0.3109, 0.9318], ["O", 0.9559, 0.7281, 0.5193], ["O", 0.775, 0.2386, 0.4876], ["O", 0.5977, 0.0247, 0.5855], ["O", 0.684, 0.8652, 0.7871], ["N", 0.1335, 0.1301, 0.9768], ["Sm", 0.9922, 0.9286, 0.5429], ["N", 0.6186, 0.1442, 0.7783], ["O", 0.3543, 0.1293, 0.6246], ["Al", 0.7799, 0.4946, 0.798], ["Sm", 0.8569, 0.6774, 0.6056], ["Al", 0.6047, 0.0622, 0.9259], ["O", 0.0586, 0.1998, 0.7331], ["Al", 0.4585, 0.1241, 0.7977], ["O", 0.2579, 0.6759, 0.5352], ["Sm", 0.7141, 0.1865, 0.5626], ["O", 0.9999, 0.7892, 0.8543], ["O", 0.385, 0.3886, 0.9793], ["Sm", 0.0068, 0.2469, 0.5055], ["Sm", 0.4006, 0.4853, 0.6834], ["O", 0.2847, 0.8273, 0.6326], ["N", 0.3949, 0.4713, 0.8502], ["O", 0.9504, 0.2799, 0.9596], ["O", 0.3283, 0.5166, 0.7574], ["O", 0.2404, 0.0696, 0.8968], ["O", 0.1472, 0.025, 0.7942], ["O", 0.8675, 0.0721, 0.7923], ["O", 0.4987, 0.7923, 0.5573], ["N", 0.2974, 0.8673, 0.7284], ["O", 0.2064, 0.626, 0.677], ["O", 0.7927, 0.965, 0.7216], ["N", 0.3563, 0.4804, 0.609], ["O", 0.778, 0.874, 0.889], ["Al", 0.2909, 0.9804, 0.7677], ["Al", 0.1798, 0.1915, 0.7746], ["N", 0.0616, 0.4364, 0.7246], ["O", 0.1683, 0.3007, 0.891], ["Al", 0.6376, 0.8676, 0.5752], ["N", 0.4235, 0.2149, 0.848], ["O", 0.5002, 0.5487, 0.4859], ["Al", 0.6355, 0.2991, 0.7505], ["O", 0.2473, 0.5688, 0.9543], ["Sm", 0.4145, 0.7365, 0.4982], ["Sm", 0.8479, 0.6842, 0.8983], ["Sm", 0.3681, 0.9635, 0.5884], ["O", 0.7215, 0.6911, 0.468], ["Al", 0.1164, 0.1631, 0.9176], ["Sm", 0.5325, 0.5277, 0.5761], ["O", 0.6176, 0.3628, 0.5543], ["Al", 0.1476, 0.665, 0.9243], ["O", 0.4501, 0.698, 0.6845], ["Al", 0.9281, 0.1726, 0.6242], ["O", 0.7387, 0.6117, 0.549], ["O", 0.7943, 0.3096, 0.7265], ["O", 0.1789, 0.2239, 0.4722], ["O", 0.542, 0.9985, 0.6939], ["Al", 0.2861, 0.328, 0.8498], ["Al", 0.006, 0.3992, 0.588], ["Sm", 0.4992, 0.8329, 0.7429], ["Al", 0.7955, 0.7328, 0.5149], ["O", 0.0433, 0.5769, 0.896], ["N", 0.7468, 0.058, 0.9574], ["Al", 0.2947, 0.7623, 0.6855], ["O", 0.0301, 0.732, 0.957], ["O", 0.9921, 0.0597, 0.8973], ["Sm", 0.7286, 0.3948, 0.6665], ["Al", 0.376, 0.8579, 0.9304], ["N", 0.4906, 0.1788, 0.944], ["Al", 0.4166, 0.5606, 0.8014], ["O", 0.6016, 0.3863, 0.8957], ["O", 0.0422, 0.8275, 0.6934], ["O", 0.4895, 0.7002, 0.8004], ["N", 0.1237, 0.6106, 0.445], ["N", 0.0413, 0.2984, 0.6341], ["Sm", 0.2227, 0.6367, 0.6052], ["Al", 0.3976, 0.1114, 0.8953], ["Sm", 0.2577, 0.2976, 0.6045], ["O", 0.4695, 0.734, 0.954], ["Sm", 0.5897, 0.8346, 0.85], ["O", 0.9961, 0.0363, 0.4807], ["O", 0.3637, 0.3728, 0.4499], ["Al", 0.7285, 0.0187, 0.7689], ["O", 0.9181, 0.1133, 0.5698], ["N", 0.9542, 0.4444, 0.4765], ["N", 0.6402, 0.394, 0.8022], ["O", 0.9521, 0.0537, 0.6607], ["O", 0.0889, 0.5854, 0.7967], ["O", 0.7555, 0.5237, 0.9514], ["Sm", 0.125, 0.9337, 0.861], ["Al", 0.7704, 0.7544, 0.7538], ["Sm", 0.71, 0.9898, 0.6598], ["O", 0.3144, 0.9361, 0.9733], ["O", 0.8662, 0.5614, 0.6612], ["O", 0.6323, 0.6687, 0.8832], ["O", 0.2465, 0.7864, 0.9036], ["N", 0.688, 0.8026, 0.6261], ["O", 0.9927, 0.8192, 0.6017], ["Al", 0.6071, 0.7013, 0.6631], ["O", 0.1233, 0.3536, 0.5513], ["Al", 0.5294, 0.3581, 0.8464], ["O", 0.7668, 0.8708, 0.5409], ["Sm", 0.7601, 0.4465, 0.5076], ["Sm", 0.0255, 0.4244, 0.8545], ["Al", 0.9459, 0.3289, 0.7464], ["Sm", 0.5014, 0.5522, 0.9096], ["Sm", 0.4253, 0.1643, 0.692], ["O", 0.2709, 0.3173, 0.6777], ["O", 0.8005, 0.5918, 0.7548], ["O", 0.6106, 0.1025, 0.4521], ["N", 0.4861, 0.9593, 0.9005], ["Al", 0.8329, 0.0174, 0.9058], ["O", 0.1756, 0.9833, 0.5713], ["N", 0.3327, 0.1443, 0.7565], ["O", 0.8562, 0.5931, 0.8358], ["Sm", 0.7808, 0.2203, 0.8272], ["O", 0.0382, 0.5587, 0.588], ["O", 0.4461, 0.9183, 0.4706], ["O", 0.4257, 0.9596, 0.8021], ["Al", 0.1725, 0.4696, 0.769], ["O", 0.8675, 0.3281, 0.8781], ["O", 0.8995, 0.3733, 0.7973], ["N", 0.5482, 0.3371, 0.702], ["O", 0.6035, 0.5469, 0.6418], ["Al", 0.1119, 0.3186, 0.6871], ["O", 0.8744, 0.8746, 0.9913]]}, "structure_after_r2scan": {"lattice_angstrom": [[10.88, 0.0, 0.0], [0.0, 10.88, 0.0], [0.0, 0.0, 31.57]], "sites_fractional": [["Si", 0.9698, 0.9816, 0.4315], ["Si", 0.2614, 0.2733, 0.4321], ["Si", 0.007, 0.5034, 0.4284], ["Si", 0.2081, 0.7071, 0.4145], ["Si", 0.5063, 0.0042, 0.4317], ["Si", 0.7196, 0.2055, 0.4376], ["Si", 0.4778, 0.472, 0.4358], ["Si", 0.7682, 0.7671, 0.4268], ["Si", 0.1253, 0.3715, 0.3843], ["Si", 0.3708, 0.1255, 0.39], ["Si", 0.1177, 0.8823, 0.3878], ["Si", 0.3848, 0.6176, 0.3877], ["Si", 0.6244, 0.3658, 0.3938], ["Si", 0.8677, 0.1244, 0.3889], ["Si", 0.6213, 0.874, 0.3863], ["Si", 0.8724, 0.6215, 0.3852], ["Si", 0.9958, 0.2467, 0.3448], ["Si", 0.2503, 0.0015, 0.3455], ["Si", 0.9987, 0.7484, 0.3441], ["Si", 0.2492, 0.499, 0.3439], ["Si", 0.4989, 0.2478, 0.3466], ["Si", 0.7485, 0.999, 0.3443], ["Si", 0.4999, 0.7488, 0.3441], ["Si", 0.7441, 0.4932, 0.3463], ["Si", 0.125, 0.125, 0.3015], ["Si", 0.375, 0.375, 0.3015], ["Si", 0.125, 0.625, 0.3015], ["Si", 0.375, 0.875, 0.3015], ["Si", 0.625, 0.125, 0.3015], ["Si", 0.875, 0.375, 0.3015], ["Si", 0.625, 0.625, 0.3015], ["Si", 0.875, 0.875, 0.3015], ["Si", 0.0, 0.0, 0.2585], ["Si", 0.25, 0.25, 0.2585], ["Si", 0.0, 0.5, 0.2585], ["Si", 0.25, 0.75, 0.2585], ["Si", 0.5, 0.0, 0.2585], ["Si", 0.75, 0.25, 0.2585], ["Si", 0.5, 0.5, 0.2585], ["Si", 0.75, 0.75, 0.2585], ["Si", 0.125, 0.375, 0.2154], ["Si", 0.375, 0.125, 0.2154], ["Si", 0.125, 0.875, 0.2154], ["Si", 0.375, 0.625, 0.2154], ["Si", 0.625, 0.375, 0.2154], ["Si", 0.875, 0.125, 0.2154], ["Si", 0.625, 0.875, 0.2154], ["Si", 0.875, 0.625, 0.2154], ["Si", 0.0, 0.25, 0.1723], ["Si", 0.25, 0.0, 0.1723], ["Si", 0.0, 0.75, 0.1723], ["Si", 0.25, 0.5, 0.1723], ["Si", 0.5, 0.25, 0.1723], ["Si", 0.75, 0.0, 0.1723], ["Si", 0.5, 0.75, 0.1723], ["Si", 0.75, 0.5, 0.1723], ["Si", 0.125, 0.125, 0.1292], ["Si", 0.375, 0.375, 0.1292], ["Si", 0.125, 0.625, 0.1292], ["Si", 0.375, 0.875, 0.1292], ["Si", 0.625, 0.125, 0.1292], ["Si", 0.875, 0.375, 0.1292], ["Si", 0.625, 0.625, 0.1292], ["Si", 0.875, 0.875, 0.1292], ["Si", 0.0017, 0.0002, 0.0893], ["Si", 0.2474, 0.2562, 0.0863], ["Si", 0.0006, 0.4996, 0.0843], ["Si", 0.2533, 0.7479, 0.0863], ["Si", 0.4996, 0.0018, 0.085], ["Si", 0.7497, 0.2526, 0.0843], ["Si", 0.5042, 0.4922, 0.0862], ["Si", 0.7484, 0.7536, 0.087], ["Si", 0.1305, 0.3802, 0.0393], ["Si", 0.3754, 0.1353, 0.0448], ["Si", 0.1284, 0.8807, 0.0472], ["Si", 0.3842, 0.6229, 0.045], ["Si", 0.6223, 0.3714, 0.0372], ["Si", 0.8863, 0.1277, 0.0463], ["Si", 0.6273, 0.8781, 0.0417], ["Si", 0.8728, 0.6301, 0.0438], ["Si", 0.0324, 0.2224, 0.9999], ["Si", 0.2366, 0.021, 0.004], ["Si", 0.9862, 0.7785, 0.0046], ["Si", 0.2837, 0.4886, 0.9977], ["Si", 0.4687, 0.2581, 0.9905], ["Si", 0.7824, 0.9871, 0.0041], ["Si", 0.5383, 0.7133, 0.0032], ["Si", 0.7085, 0.5521, 0.0023], ["Sm", 0.093, 0.5722, 0.5141], ["Sm", 0.0013, 0.6317, 0.7131], ["Al", 0.977, 0.6924, 0.8132], ["O", 0.9398, 0.7884, 0.7682], ["Sm", 0.108, 0.9286, 0.643], ["O", 0.7661, 0.1995, 0.6302], ["O", 0.6644, 0.7434, 0.7148], ["O", 0.8642, 0.8768, 0.4392], ["O", 0.8714, 0.3574, 0.557], ["Sm", 0.9909, 0.984, 0.7376], ["N", 0.1779, 0.3359, 0.8066], ["O", 0.7141, 0.1133, 0.8852], ["Sm", 0.7626, 0.3041, 0.9359], ["O", 0.9698, 0.7348, 0.5096], ["O", 0.7727, 0.238, 0.4846], ["O", 0.6, 0.0142, 0.58], ["O", 0.6845, 0.8653, 0.7893], ["N", 0.141, 0.1237, 0.9805], ["Sm", 0.0108, 0.9329, 0.5414], ["N", 0.6127, 0.1394, 0.7774], ["O", 0.3847, 0.1387, 0.62], ["Al", 0.782, 0.4995, 0.7987], ["Sm", 0.879, 0.6952, 0.6162], ["Al", 0.6066, 0.061, 0.9279], ["O", 0.0579, 0.1999, 0.7332], ["Al", 0.4517, 0.1225, 0.7977], ["O", 0.2743, 0.6754, 0.5282], ["Sm", 0.7111, 0.1855, 0.5609], ["O", 0.0035, 0.79, 0.8555], ["O", 0.3864, 0.3859, 0.9807], ["Sm", 0.0024, 0.2463, 0.505], ["Sm", 0.3995, 0.4861, 0.6848], ["O", 0.3031, 0.8323, 0.6304], ["N", 0.3956, 0.4672, 0.8515], ["O", 0.9764, 0.2675, 0.9549], ["O", 0.3265, 0.5215, 0.7591], ["O", 0.2422, 0.0749, 0.9018], ["O", 0.1432, 0.0338, 0.7942], ["O", 0.8684, 0.0741, 0.7899], ["O", 0.5209, 0.7743, 0.5538], ["N", 0.2379, 0.8933, 0.7186], ["O", 0.202, 0.6442, 0.6763], ["O", 0.7922, 0.9434, 0.7255], ["N", 0.3552, 0.4848, 0.6092], ["O", 0.7821, 0.8715, 0.8928], ["Al", 0.2781, 0.9883, 0.7636], ["Al", 0.1786, 0.1974, 0.7751], ["N", 0.0687, 0.4314, 0.7247], ["O", 0.1746, 0.3009, 0.8929], ["Al", 0.6483, 0.8594, 0.5751], ["N", 0.4244, 0.2125, 0.8484], ["O", 0.5275, 0.5344, 0.4793], ["Al", 0.6365, 0.2974, 0.7514], ["O", 0.2567, 0.5677, 0.9554], ["Sm", 0.4397, 0.7305, 0.4931], ["Sm", 0.8529, 0.6793, 0.9033], ["Sm", 0.3808, 0.9703, 0.5848], ["O", 0.7199, 0.7096, 0.4714], ["Al", 0.112, 0.1692, 0.9214], ["Sm", 0.5353, 0.5446, 0.5798], ["O", 0.6158, 0.3698, 0.5555], ["Al", 0.157, 0.6679, 0.9271], ["O", 0.4458, 0.7085, 0.689], ["Al", 0.9298, 0.1689, 0.6231], ["O", 0.7592, 0.6143, 0.5508], ["O", 0.7965, 0.3039, 0.7278], ["O", 0.1862, 0.227, 0.4715], ["O", 0.5418, 0.9872, 0.6955], ["Al", 0.2885, 0.3251, 0.8512], ["Al", 0.0015, 0.3996, 0.5875], ["Sm", 0.4999, 0.8319, 0.7472], ["Al", 0.8122, 0.7332, 0.5176], ["O", 0.0519, 0.5823, 0.899], ["N", 0.7496, 0.0604, 0.959], ["Al", 0.297, 0.7735, 0.6839], ["O", 0.0422, 0.7356, 0.96], ["O", 0.9934, 0.0605, 0.8988], ["Sm", 0.733, 0.3893, 0.6656], ["Al", 0.3816, 0.8591, 0.933], ["N", 0.497, 0.1821, 0.9456], ["Al", 0.411, 0.5609, 0.8043], ["O", 0.6062, 0.3787, 0.8949], ["O", 0.965, 0.8036, 0.674], ["O", 0.4834, 0.6997, 0.8045], ["N", 0.1265, 0.6035, 0.4385], ["N", 0.0364, 0.2983, 0.6332], ["Sm", 0.2188, 0.6478, 0.6031], ["Al", 0.3986, 0.1154, 0.8979], ["Sm", 0.2621, 0.2956, 0.6017], ["O", 0.4791, 0.738, 0.9557], ["Sm", 0.5966, 0.8313, 0.855], ["O", 0.0085, 0.0366, 0.4765], ["O", 0.3677, 0.3745, 0.4459], ["Al", 0.7267, 0.0177, 0.7701], ["O", 0.9211, 0.1129, 0.5685], ["N", 0.9518, 0.4427, 0.4728], ["N", 0.6435, 0.3937, 0.8022], ["O", 0.9518, 0.0543, 0.6613], ["O", 0.0896, 0.5906, 0.7946], ["O", 0.7543, 0.5205, 0.9541], ["Sm", 0.1347, 0.9371, 0.8618], ["Al", 0.7788, 0.77, 0.7527], ["Sm", 0.7175, 0.986, 0.6613], ["O", 0.3211, 0.9301, 0.9772], ["O", 0.8703, 0.5475, 0.6638], ["O", 0.636, 0.6592, 0.8862], ["O", 0.2563, 0.7853, 0.9056], ["N", 0.681, 0.7985, 0.6273], ["O", 0.0498, 0.8007, 0.5937], ["Al", 0.6033, 0.7038, 0.6663], ["O", 0.12, 0.3617, 0.5491], ["Al", 0.5307, 0.357, 0.8462], ["O", 0.7889, 0.8678, 0.5463], ["Sm", 0.7495, 0.4544, 0.5065], ["Sm", 0.0302, 0.4262, 0.857], ["Al", 0.948, 0.3292, 0.747], ["Sm", 0.4984, 0.5424, 0.914], ["Sm", 0.4305, 0.1628, 0.6919], ["O", 0.2681, 0.31, 0.6752], ["O", 0.8065, 0.6044, 0.7576], ["O", 0.6105, 0.1046, 0.4477], ["N", 0.4861, 0.9626, 0.9028], ["Al", 0.8364, 0.0156, 0.9083], ["O", 0.18, 0.0142, 0.5754], ["N", 0.3297, 0.1498, 0.7563], ["O", 0.8611, 0.5932, 0.8375], ["Sm", 0.7815, 0.2223, 0.8288], ["O", 0.0328, 0.5574, 0.5869], ["O", 0.444, 0.9262, 0.4691], ["O", 0.4062, 0.9581, 0.7993], ["Al", 0.1732, 0.469, 0.77], ["O", 0.8686, 0.3297, 0.8807], ["O", 0.9022, 0.3791, 0.7972], ["N", 0.5502, 0.3356, 0.703], ["O", 0.5946, 0.5491, 0.6478], ["Al", 0.1103, 0.3151, 0.686], ["O", 0.8779, 0.8751, 0.991]]}, "definitions": "The barrier for holes is the channel's valence edge less the insulator's, and that for electrons is the insulator's conduction edge less the channel's. By our own rule, the glass's valence edge passes over one filled level for every 20 anions, which in oxides usually puts it 0.2 to 0.7 eV under the highest, and with nitrogen can put it further. Its conduction edge passes over up to as many empty levels that are spread over fewer than ten atoms.", "run_times": ["r²SCAN and HSE06 on the channel's crystal in our DFT code (8 atoms): 26 s on 16 vCPUs (Intel Xeon).", "melt, quench and vibrations of the glass with PET-MAD, 6 runs (109 atoms): 2,143 to 3,160 s each on 4 vCPUs (AMD EPYC).", "r²SCAN relaxation of the glass in our DFT code, 6 runs (109 atoms): 194 to 460 s each on 16 vCPUs (AMD EPYC, Intel Xeon).", "levels of the glass in our DFT code, once with HSE06 and twice with dielectric-dependent PBE0, 6 runs (109 atoms): 229 to 489 s each on 16 vCPUs (AMD EPYC, Intel Xeon).", "melt and quench of the insulator on the channel with PET-MAD, 10 runs (225 atoms): 534 to 1,779 s each on 16 vCPUs (AMD EPYC, Intel Xeon).", "r²SCAN relaxation of the stack in our DFT code, 10 runs (225 atoms): 132 to 338 s each on 16 vCPUs (AMD EPYC, Intel Xeon)."]}